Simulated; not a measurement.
{"formula": "V2PtGa", "space_group": "P4/mmm", "property": "Bader charges", "method": {"name": "r²SCAN, with Bader's analysis of the density", "program": "our DFT code", "known_error": "In our tests on over 100 crystals, our DFT code's and VASP's mean charges of an element differed by 0.01 e in the median, and by about 0.3 e at most, in perchlorates, where our DFT code's match a calculation with all the electrons."}, "notes": ["A Bader charge is not an oxidation state: in a salt it's usually smaller, and in an alloy it also counts how the atoms share the space.", "Our own script averages the atoms' charges, and gives any maximum of the density on a bond between two like atoms of a non-metal or metalloid to those atoms.", "Electrons between the atoms, as in an electride, count as an atom's unless the density has a maximum there.", "The values leave out spin–orbit coupling.", "The remaining notes are on the crystal's structure and ground state.", "r²SCAN can give a metal moments that are too large, or that the real one lacks, and can choose the wrong order."], "structure": {"cell": {"a": 3.713, "c": 4.152}, "sites": [["V", "2e", 0, 0.5, 0.5], ["Pt", "1a", 0, 0, 0], ["Ga", "1c", 0.5, 0.5, 0]], "relaxed_in": "r²SCAN", "starting_structure": "a calculated one from the Alexandria database"}, "values": {"mean_charges_e": {"V": 0.86, "Pt": -1.67, "Ga": -0.05}, "mean_basin_volumes_Å3": {"V": 11.0, "Pt": 21.4, "Ga": 13.9}}, "ground_state": {"method": "r²SCAN", "program": "our DFT code", "energy_above_hull_meV_per_atom": 18, "magnetic_order": "antiferromagnetic"}, "run_times": {"this_property": ["Our DFT code, r²SCAN single point with Bader charges (4 atoms, 3,872 k-points, spin-polarised): 45 s on 16 vCPUs (AMD EPYC)."]}}